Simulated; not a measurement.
{"property": "adsorption energy beyond DFT", "adsorbate": "aniline", "adsorbate_name": "aniline", "adsorbate_formula": "C6H7N", "surface": "bare Ru(0001)", "series": ["Adsorption of ammonia and the primary amines, RNH2, on bare Ru(0001), changing the group R", "Adsorption of substituted benzenes on bare Ru(0001), changing the substituent", "Adsorption of aniline on the close-packed faces of bare metals, changing the metal", "Adsorption of aniline on the metals, nitrides and oxides that meet in selective deposition, changing the surface", "Adsorption of aniline on Ru(0001), changing how the surface is ended"], "definition": "The energy of the slab with one adsorbate, less those of the relaxed clean slab and the free adsorbate, so that a negative one means binding. It has no zero-point, thermal or spin–orbit term.", "slab": "The slab was cut from the bulk crystal, with 4 atomic layers. The lowest 2 are held at the bulk's places. Its cell has 64 Ru, and one adsorbate on one side, which is 0.99 per nm².", "structures": "A value beyond DFT is from single points on r²SCAN+rVV10's lattice and structures, and not at its own minimum. The structure with the adsorbate is the lowest found in which it stays whole, from poses that learned potentials proposed. 3 of its C are each bonded to 1 Ru of the surface; its N is bonded to 1 Ru of the surface.", "methods": {"RPA": "Exact exchange and the RPA's correlation on PBEsol's orbitals, with PAW, cutoffs of 570 eV for the orbitals and 200 eV for the response, and the DFT code's own corrections for that cutoff and for the mesh. It takes the whole slab, without spin, in a cell 22 Å high, with a shifted 2×2 mesh, and the free adsorbate in a box. The slab has Fermi–Dirac smearing of 0.1 eV.", "the functionals": "Plane-wave PAW DFT, with a dipole correction and Gaussian smearing of 0.2 eV, extrapolated to none. r²SCAN+rVV10 relaxed the slabs at a cutoff of 570 eV with a shifted 2×2 mesh, and their energies are single points with a shifted 3×3 mesh. rev-vdW-DF2 and vdW-DF2 each relaxed the lowest structure and its references again, with no search of its own (so a looser form may be lower in it) and with the slab scaled to its own lattice, at 510 eV (570 for vdW-DF2). The free adsorbate is in a box, at Γ with 0.01 eV of smearing, relaxed from a conformer that the learned potential OrbMol chose. The DFT code's cutoffs are the middle of a smooth edge, and its single points have its search for lower electronic states. The slab's runs have no spin."}, "known_errors": {"beyond DFT": "Against 16 measured energies of NH₃ and small organic molecules on Cu, Ag, Au and Pt, RPA erred by 0.12 eV (18%) on average, and missed our marks for changes between like cases; r²SCAN+rVV10 erred by 0.22 eV (31%) in the same cases. In tests of convergence alone, a finer mesh or a higher response cutoff moved the RPA by 0.01 eV (1%) on average.", "the functionals": "Against 16 measured energies of NH₃ and small organic molecules on Cu, Ag, Au and Pt, r²SCAN+rVV10 failed our check. It missed them by 0.22 eV on average (31% of their mean), always binding too strongly, and changes between like cases by 0.22 eV (42%). The other methods' errors in the energies were 11% in rev-vdW-DF2, 34% in vdW-DF2 and 55% in RPBE (4 cases). Against the RPA on its own structures, on Cu, Ru, Mo and TiN, r²SCAN+rVV10 bound molecules more strongly by 0.42 eV on average (44%, in 38 cases), and atoms and radicals by 0.45 eV (12%, in 17). rev-vdW-DF2 did so by 21% and 13%. In 70 random cases, two searches that were at least as thorough as this one differed by over 0.05 eV in five (by up to 1.2 eV, or about 50%), and in a sixth only one of them found a minimum with the molecule whole. So a lower structure is missed in a few per cent or more. In 25 cases, 1.3 to 2 times the area moved the energy by 0.02 eV on average (1%), and 0.19 at most. On ten metallic faces two more held layers moved CO's and O's energies by 0.06 eV on average (2%), and by 0.13 at most."}, "adsorption_energy_eV": {"RPA": -2.94, "r²SCAN+rVV10": -3.46, "rev-vdW-DF2": -3.1, "vdW-DF2": -1.22}, "agreement": "All the methods agree on the sign.", "structure": {"about": "In Å, from the slab's nearest atom, with z along the outward normal.", "cell_ang": [[10.788, 0.0, 0.0], [-5.394, 9.343, 0.0], [0.0, 0.0, 27.0]], "adsorbate": ["N -1.38 -2.05 2.20", "C -1.39 -0.63 2.12", "C -2.66 0.04 2.16", "C -2.65 1.48 2.09", "C -1.43 2.22 2.18", "C -0.19 1.51 2.09", "C -0.15 0.07 2.14", "H -0.53 -2.44 2.59", "H -2.21 -2.46 2.61", "H -3.52 -0.47 2.57", "H -3.58 1.99 2.37", "H -1.44 3.23 2.57", "H 0.72 2.05 2.37", "H 0.72 -0.42 2.57"], "nearest_atoms_of_the_slab": ["Ru 0.00 0.00 0.00", "Ru -2.78 0.00 0.01", "Ru -1.38 2.38 0.02", "Ru -1.39 -2.36 0.01", "Ru -4.12 2.37 -0.01", "Ru 1.34 2.38 -0.01", "Ru 1.35 -2.35 -0.04", "Ru -2.75 4.72 -0.03", "Ru -4.13 -2.35 -0.04", "Ru -5.47 0.00 -0.04", "Ru 2.69 0.00 -0.04", "Ru -0.03 4.72 -0.03", "Ru -0.02 -4.67 -0.03", "Ru -2.76 -4.68 -0.03"]}, "run_times": ["the RPA on PBEsol's orbitals, in the DFT code (78 atoms): 173 s on one H100.", "the RPA on PBEsol's orbitals, in the DFT code, 2 runs (14 to 64 atoms): 38 to 150 s each on one H200."]}